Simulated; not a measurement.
{"formula": "CaRh4O8", "space_group": "R-3m", "property": "band gap", "method": {"name": "HSE06, without phonons or spin–orbit coupling", "program": "dft", "known_error": "In our tests HSE06 closed several narrow gaps, of up to 0.3 eV, and an optical one of 0.75 eV. A zero can also be false where the real crystal has a lower symmetry."}, "notes": ["The calculation keeps the crystal's symmetry, so it could miss a gap that needs orbitals or charges to order, or atoms to pair."], "structure": {"cell": {"a": 6.118, "c": 15.831}, "sites": [["Ca", "3a", 0, 0, 0], ["Rh", "3b", 0, 0, 0.5], ["Rh", "9d", 0.5, 0, 0.5], ["O", "6c", 0, 0, 0.2227], ["O", "18h", 0.1664, 0.8336, 0.103]], "relaxed_in": "r²SCAN", "starting_structure": "a calculated one from the Alexandria database"}, "values": {"band_gap_eV": 0.0}, "ground_state": {"method": "r²SCAN", "program": "dft", "energy_above_hull_meV_per_atom": 85, "band_gap_eV": 0.0, "magnetic_order": "none"}, "run_times": {"this_property": ["HSE06 single point with band energies (13 atoms, 108 k-points, bands at 5 k-points): 32 s on 16 vCPUs (AMD EPYC).", "HSE06 single point (13 atoms, 108 k-points): 18 s on 16 vCPUs (AMD EPYC).", "Together these used 13 vCPU-minutes."]}}